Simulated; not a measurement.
{"formula": "Sr6CaSn(BO3)6", "space_group": "R-3", "property": "refractive index and optical absorption", "method": {"name": "r²SCAN by independent particles, moved to HSE06's gap, without excitons, local fields, phonons or spin–orbit coupling", "program": "dft", "known_error": "In our tests on 54 crystals with direct gaps over 1.2 eV, it missed the refractive index measured below the gap by 3% on average, while Abbe numbers were about a quarter too high, and absorption near the edge was often only half the measured."}, "notes": ["The remaining notes are on the crystal's structure and ground state.", "The gap in r²SCAN is typically 20 to 30% too narrow, by our tests."], "values": {"refractive_index_at_long_wavelengths": 1.71, "electronic_permittivity": 2.91, "refractive_index_at_589_nm": 1.72, "birefringence_at_long_wavelengths": 0.002, "birefringence_at_589_nm": 0.002, "abbe_number": 63, "onset_of_direct_absorption_at_1_per_μm_eV": 6.35, "onset_above_band_gap_eV": 0.47, "onset_of_direct_absorption_at_10_per_μm_eV": 7.27, "direct_absorption_at_589_nm_per_μm": 0, "efficiency_of_an_ideal_solar_cell_0.5_μm_thick_by_direct_absorption_percent": 0.0}, "structure": {"cell": {"a": 12.309, "c": 9.203}, "sites": [["Sr", "18f", 0.034, 0.466, 0.3078], ["Ca", "3a", 0, 0, 0], ["Sn", "3b", 0, 0, 0.5], ["B", "18f", 0.0575, 0.1929, 0.2402], ["O", "18f", 0.0091, 0.2636, 0.188], ["O", "18f", 0.031, 0.8675, 0.1598], ["O", "18f", 0.0362, 0.1587, 0.388]], "relaxed_in": "r²SCAN", "starting_structure": "a calculated one from the Materials Cloud three-dimensional crystals database, as copied in the data set Massive Atomic Diversity"}, "ground_state": {"method": "r²SCAN", "program": "dft", "energy_above_hull_meV_per_atom": 0, "magnetic_order": "none"}, "notes_on_the_results": {"notes": ["Every transition is moved up by 1.13 eV, which makes the least direct gap 5.95 eV, as in HSE06. The band gap in HSE06 is 5.88 eV, and without phonons nothing is absorbed between the two.", "The transition across r²SCAN's least direct gap, at Γ, is forbidden or nearly so: its Kane energy 2|p|²/m is under 0.01 eV. The first transition at that point whose mean Kane energy is 1 eV or more lies 0.54 eV higher.", "Direct absorption that is under 1 per μm, but can still matter in a thick piece, begins at the least direct gap of 5.95 eV.", "Some polarisation reaches 1 per μm at 6.26 eV, and at 6.40 eV all of them do, a spread of 0.15 eV. By axis, it is first reached at 6.40 eV across c and 6.26 eV along c.", "Up to 13 eV, the mean ε₂, smoothed, has peaks of 0.85 at 7.6 eV and 3.7 at 10.8 eV.", "The onsets share the error of HSE06's gap. In our tests on crystals other than halides to which it gave 4 to 6 eV, HSE06 missed 14 measured band gaps by 0.4 eV on average, nearly always too narrow, and 28 edges of absorption by as much, either way."]}, "run_times": {"this_property": ["HSE06 single point with band energies (32 atoms, 3×3×3 k-mesh, bands at 1 k-point): 32 s on 16 vCPUs (AMD EPYC).", "r²SCAN single point with independent-particle optics (32 atoms, 54 k-points, 125 empty bands): 13 min on 4 vCPUs (AMD EPYC).", "r²SCAN single point with independent-particle optics (32 atoms, 54 k-points, 1 k-point for the optics, 93 empty bands): 17 s on 16 vCPUs (AMD EPYC).", "Together these used 64 vCPU-minutes."]}}